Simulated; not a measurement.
{"step": "Hf(Cp)* → Hf(cyclo[CCHCHCHCH])* + H*", "abbreviations": {"Cp": "cyclopentadienyl, C5H5"}, "face": "HfSi(210)", "about": "Part of a network of reactions for the thermal atomic layer deposition of HfSi on itself. The slab was cut from the crystal at rev-vdW-DF2's lattice (a = 6.878, b = 3.778, c = 5.234 Å), and is 6.0 Å thick, with its lowest 42% of atoms held and Si outermost. In rev-vdW-DF2 it had the lowest surface energy of 39 endings of 9 low-index faces that aren't polar, each in its smallest cell, at chemical potentials midway between those of the film's equilibria with its two neighbouring solids. In rev-vdW-DF2's tests of this slab with Cl, CO and an adatom, a finer k-mesh than the energies' moved an energy of adsorption by up to 0.004 eV (0.2%), a wider cell (where the site was the same) by 0.009 eV (0.5%), and more held layers by 0.07 eV (4.1%), where the percentages are of those energies' mean size.", "method": "Plane-wave PAW DFT in our DFT code. rev-vdW-DF2 made the structures and vibrations, from starts that learned potentials proposed, and r²SCAN+rVV10, optB88-vdW and RPBE are single points on those structures. optB88-vdW is close kin to rev-vdW-DF2, so their agreement shows little, and RPBE has no dispersion, so it binds large fragments too weakly. A star marks what is adsorbed. Each fragment is alone in its cell on a clean face, where a film that grows is crowded and rough. Energies are electronic, with no zero-point energy unless they say so. The slab is Hf24Si24, with its lowest 20 atoms held, in a cell of 1.07 nm² by 25 Å, with a dipole correction. Its k-mesh is 2×2 shifted for structures and 3×3 for energies, which are extrapolated from a Gaussian smearing of 0.2 eV. Each energy had a search for lower electronic states. rev-vdW-DF2's also tested for a magnet, and the other methods have spin only where it found one. Wavenumbers are with the slab held still, so by the reduced mass the stretch of a bond to one of its atoms is too low, by up to about half where that atom is much the lighter. Reactants and products are each at their lowest found, and apart, from runs that aren't among those timed here. Atoms count as bonded within 1.22 times the sum of their covalent radii plus 0.1 Å, and hollows of different stacking aren't told apart.", "search": "The learned potential PET-MAD began 18 scans and 40 guesses with the bonds half made, and refined the lowest, which it also tried at 24 other places. Another learned potential climbed from 32 copies of the lowest tops. DFT tried 3 of the lowest paths, and a lower one may exist. Moves between sites and conformers are taken to be faster than the step. One calculator jumped between all these structures, which is the likely cause of any warning on its trajectory's energy.", "known_errors": ["Against 15 barriers of small molecules on Ru, Rh, Ir and NiAl, derived from measurements (three are those of functionals that match molecular beams, one of them RPBE), the mean absolute error was 0.41 eV (46% of the mean size) in rev-vdW-DF2, 0.50 (55%) in r²SCAN+rVV10, 0.35 (39%) in optB88-vdW and 0.16 (18%) in RPBE. On average rev-vdW-DF2 put the 7 from the gas 0.56 eV (77%) too low, the 5 splittings on the surface 0.29 eV (31%) too low and the 3 recombinations 0.28 eV (22%) too high. In rev-vdW-DF2, 29 differences between them of over 0.2 eV (0.87 on average) were 58% off, and 86% had the right sign. So rev-vdW-DF2 missed our pass mark (0.2 eV and 25%, with differences under 50% off and 85% right in sign). RPBE met it. Trends between faces are barely tested. No measured case had a halogen, a precursor or a large ligand, or was on Mo or a silicide.", "In all 26 whole reactions that were checked against tabulated enthalpies (of metal halides, carbonyls and RuO₄), all four methods put the way from the gaseous precursor to the film too far uphill, by a mean 1.6 to 1.9 eV a molecule (47% to 57% of the mean size). Their spread doesn't show this error, and how it's shared among the steps is unknown.", "A random 162 steps were searched again on PET-MAD alone, about three times as hard and from another seed. In rev-vdW-DF2 its top was over 0.1 eV lower (about 14% of a typical barrier) in 24, and that much higher in 11. Only 10 of the lower ones were converged saddles that lead to the products, and those were at most 0.5 eV lower.", "As a test of the program alone, VASP made r²SCAN+rVV10 single points on the same structures for 1099 steps of smaller fragments without spin. Its barriers differed from our DFT code's by a mean 0.004 eV (0.6% of their mean size), and by at most 0.03."], "outcome": "The top is a saddle that was converged on DFT's forces, with a negative curvature along its mode. DFT relaxations from its two sides gave the structures before and after it. Those could stop at 0.05 eV/Å, so either may be a shelf and no true minimum.", "top_above_the_reactants_eV": {"rev-vdW-DF2": 0.95, "r²SCAN+rVV10": 1.0, "optB88-vdW": 1.0, "RPBE": 1.07, "range": "0.12 eV, 12% of their mean size (0.05 eV without RPBE)"}, "reaction_energy_eV": {"rev-vdW-DF2": 0.33, "r²SCAN+rVV10": 0.35, "optB88-vdW": 0.44, "RPBE": 0.77, "range": "0.44 eV, 93% of their mean size (0.11 eV without RPBE)", "signs": "agree"}, "rates": {"about": "By transition-state theory, at kT/h over the highest in free energy of the top and the two sides, with no tunnelling, diffusion or count of equivalent paths. Where two fragments meet, a constant is per site, and is to be multiplied by both coverages. The adsorbate's atoms vibrate harmonically on a rigid slab, with imaginary modes and those under 50 cm⁻¹ raised to that, which understates the entropy of what is loosely bound.", "°C": [200, 300, 400], "forward": {"rev-vdW-DF2_zero_point_change_to_the_top_eV": -0.16, "rev-vdW-DF2_prefactor_over_the_top_at_300_°C_per_s": "1.8e+12", "log10_rate_constant_per_s": {"rev-vdW-DF2": [3.8, 5.4, 6.4], "r²SCAN+rVV10": [3.3, 4.9, 6.1], "optB88-vdW": [3.3, 4.9, 6.0], "RPBE": [2.6, 4.3, 5.5], "range": [1.2, 1.1, 0.9], "range_without_RPBE": [0.5, 0.5, 0.4]}}, "backward": {"rev-vdW-DF2_zero_point_change_to_the_top_eV": 0.01, "rev-vdW-DF2_prefactor_over_the_top_at_300_°C_per_s": "1.3e+13", "log10_rate_constant_per_s": {"rev-vdW-DF2": [6.4, 7.6, 8.4], "r²SCAN+rVV10": [6.1, 7.4, 8.2], "optB88-vdW": [7.1, 8.1, 8.9], "RPBE": [9.9, 10.5, 10.9], "range": [3.8, 3.1, 2.7], "range_without_RPBE": [1.0, 0.7, 0.7]}}}, "in_rev-vdW-DF2": {"apart": {"Hf(Cp)*": "Hf to 4 Hf and 2 Si; C to 1 Hf", "Hf(cyclo[CCHCHCHCH])*": "Hf to 4 Hf and 2 Si; C to 2 Hf and 1 Si; C to 1 Hf (×2)", "H*": "H to 2 Hf"}, "along_the_path": {"before": {"eV_against_the_top_on_the_structures_mesh": -0.94, "parting_C10–H11_Å": 1.11, "bonded": "Hf to 4 Hf and 2 Si; C to 1 Hf"}, "top": {"eV_against_the_top_on_the_structures_mesh": 0.0, "parting_C10–H11_Å": 1.63, "bonded": "Hf to 3 Hf and 2 Si; C to 1 Hf; H to 1 Hf and 1 Si"}, "after": {"eV_against_the_top_on_the_structures_mesh": -0.13, "parting_C10–H11_Å": 2.18, "bonded": "Hf to 3 Hf and 2 Si; C to 1 Hf; H to 1 Hf and 1 Si"}}, "at_the_top": {"bonds_to_the_slab_Å": {"Hf1–Si(s)": [2.55, 2.84], "Hf1–Hf(s)": [3.15, 3.18, 3.25], "C10–Hf(s)": [2.38], "H11–Si(s)": [1.78], "H11–Hf(s)": [2.03]}, "own_bonds_Å": {"Hf1–C2": 2.43, "Hf1–C4": 2.54, "C2–C4": 1.41, "Hf1–C6": 2.54, "C4–C6": 1.43, "Hf1–C8": 2.44, "C6–C8": 1.42, "Hf1–C10": 2.33, "C2–C10": 1.45, "C8–C10": 1.45}, "bader_charge_e": -0.01, "bader_charges_e": {"Hf1": 1.24, "C2": -0.18, "C4": -0.15, "C6": -0.16, "C8": -0.17, "C10": -0.5}, "work_function_eV": {"clean": 4.4, "with_it": 3.89}, "d_band_centre_of_the_bonded_atoms_when_clean_eV": 1.4, "largest_move_of_a_slab_atom_Å": 0.36, "wavenumbers_cm-1": "780i 55 73 85 128 178 217 254 303 365 582 633 764 779 781 822 834 840 864 994 1025 1044 1097 1156 1247 1266 1334 1387 1394 3061 3110 3124 3134", "structure_Å": "Hf1 0.00 0.00 1.45; C2 -2.05 0.75 2.52; H3 -3.01 0.42 2.11; C4 -1.36 0.11 3.58; H5 -1.69 -0.76 4.13; C6 -0.18 0.86 3.83; H7 0.56 0.65 4.60; C8 -0.14 1.94 2.91; H9 0.66 2.67 2.82; C10 -1.27 1.86 2.02; H11 -2.45 2.58 1.15; Si(s) -0.43 -0.02 -1.07; Hf(s) 2.00 1.15 -0.84; Hf(s) 1.40 -2.08 -0.46; Hf(s) -1.01 2.48 -0.26; Si(s) -1.30 -2.13 0.09; Si(s) -3.79 2.53 -0.02"}}, "run_times": ["a search for a fragment's poses with the learned potential PET-MAD (59 atoms): 413 s on 16 vCPUs (Intel Xeon).", "a search for a step's saddles with the learned potential PET-MAD (59 atoms): 744 s on 16 vCPUs (Intel Xeon).", "rev-vdW-DF2 search for a saddle and its ends in our DFT code, with the learned potential PET-MAD choosing the steps (59 atoms): 626 s on 16 vCPUs (AMD EPYC).", "rev-vdW-DF2 relaxation of a slab in our DFT code (48 atoms): 69 s on 16 vCPUs (Intel Xeon).", "rev-vdW-DF2 single point on a slab in our DFT code, with a search for lower electronic states, 3 runs (48 to 59 atoms): 46 to 1,355 s each on 16 vCPUs (AMD EPYC, Intel Xeon).", "r²SCAN+rVV10 single point on a slab in our DFT code, with a search for lower electronic states, 2 runs (48 to 59 atoms): 94 to 187 s each on 16 vCPUs (AMD EPYC, Intel Xeon).", "optB88-vdW single point on a slab in our DFT code, with a search for lower electronic states, 2 runs (48 to 59 atoms): 41 to 55 s each on 16 vCPUs (AMD EPYC, Intel Xeon).", "RPBE single point on a slab in our DFT code, with a search for lower electronic states, 2 runs (48 to 59 atoms): 33 to 55 s each on 16 vCPUs (AMD EPYC).", "searches for saddles and their ends with a learned potential, and not DFT (59 atoms): 17 s on one shared H100.", "rev-vdW-DF2 force constants of an adsorbate by finite differences in our DFT code, 2 runs (59 atoms): 435 to 1,267 s each on 16 vCPUs (AMD EPYC, Intel Xeon)."]}